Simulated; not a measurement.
{"formula": "C14H6K2O18Tb2", "space_group": "P-1", "property": "refractive index and optical absorption", "method": {"name": "r²SCAN+rVV10 by independent particles, moved to HSE06's gap, without excitons, local fields, phonons or spin–orbit coupling", "program": "our DFT code"}, "notes": ["Local fields, which are strong in a molecule or a molecular ion, would lower the index most along its bonds, and can halve the birefringence, though they hardly changed a carbonate's. The 4f electrons of Tb are held in the core, so every transition from or to them is missing, and the real crystal can absorb light below these onsets.", "Coordinates of k are in the reciprocal axes of the conventional cell.", "The remaining notes are on the crystal's structure and ground state.", "Tb is calculated as trivalent, with its 4f electrons held in the core, so their moment and levels are left out. Its PAW file is pslibrary's, regenerated with an added f projector that was set by agreement with VASP.", "Tb's filled 4f level can really lie above the anions' bands, and narrow the gap greatly.", "The gap in r²SCAN+rVV10 is usually too narrow, unless a real 4f level lies inside it."], "values": {"refractive_index_at_long_wavelengths": 1.7, "electronic_permittivity": 2.89, "refractive_index_at_589_nm": 1.73, "refractive_index_at_589_nm_by_polarisation": {"at 37° from a": 1.63, "at 20° from b": 1.72, "at 53° from c": 1.84}, "birefringence_at_long_wavelengths": 0.193, "birefringence_at_589_nm": 0.211, "abbe_number": 32, "onset_of_direct_absorption_at_1_per_μm_eV": 4.53, "onset_above_band_gap_eV": 0.01, "onset_of_direct_absorption_at_10_per_μm_eV": 5.05, "direct_absorption_at_589_nm_per_μm": 0, "efficiency_of_an_ideal_solar_cell_0.5_μm_thick_by_direct_absorption_percent": 0.0}, "structure": {"cell": {"a": 6.619, "b": 7.488, "c": 10.797, "alpha": 100.44, "beta": 103.08, "gamma": 106.99}, "sites": [["K", "2i", 0.1317, 0.3765, 0.3966], ["Tb", "2i", 0.1313, 0.8463, 0.2467], ["H", "2i", 0.1344, 0.1754, 0.1102], ["H", "2i", 0.363, 0.2307, 0.2249], ["H", "2i", 0.4399, 0.7848, 0.9357], ["C", "2i", 0.0315, 0.4375, 0.045], ["C", "2i", 0.2964, 0.4799, 0.7259], ["C", "2i", 0.3682, 0.1316, 0.8067], ["C", "2i", 0.4004, 0.4858, 0.8671], ["C", "2i", 0.4346, 0.3246, 0.9042], ["C", "2i", 0.466, 0.6594, 0.964], ["C", "2i", 0.484, 0.0995, 0.5085], ["O", "2i", 0.0078, 0.2667, 0.9883], ["O", "2i", 0.1009, 0.5146, 0.1662], ["O", "2i", 0.1116, 0.3472, 0.6625], ["O", "2i", 0.1649, 0.0363, 0.7561], ["O", "2i", 0.2089, 0.1383, 0.1853], ["O", "2i", 0.3065, 0.1017, 0.4378], ["O", "2i", 0.3635, 0.759, 0.4089], ["O", "2i", 0.392, 0.6088, 0.6789], ["O", "2i", 0.4797, 0.9259, 0.2138]], "relaxed_in": "r²SCAN+rVV10", "starting_structure": "a measured one from the Crystallography Open Database"}, "ground_state": {"method": "r²SCAN+rVV10", "program": "our DFT code", "energy_above_hull_meV_per_atom": 98, "magnetic_order_without_4f_moments": "none"}, "notes_on_the_results": {"notes": ["Every transition is moved up by 1.05 eV, which makes the least direct gap 4.53 eV, as in HSE06. That is also its band gap, to within 0.02 eV.", "The transition across r²SCAN+rVV10's least direct gap, at the zone-boundary point k = (0, 0, 0.5), is weak: its Kane energy 2|p|²/m is 0.24 eV, as a mean over polarisations. The first transition at that point whose mean Kane energy is 1 eV or more lies 1.06 eV higher.", "Some polarisation reaches 1 per μm at 4.53 eV, and at 5.01 eV all of them do, a spread of 0.48 eV. The first polarisation lies at 51° from a and the last at 55° from a, 43° apart.", "Up to 12 eV, the mean ε₂, smoothed, has 6 peaks, of which the lowest in energy and the most prominent are 2.3 at 5.6 eV, 1.7 at 7.1 eV, 1.7 at 7.6 eV and 2.1 at 10.3 eV.", "The onsets share the error of HSE06's gap. In our tests on crystals other than halides to which it gave 4 to 6 eV, HSE06 missed 14 measured band gaps by 0.4 eV on average, nearly always too narrow, and 28 edges of absorption by as much, either way."], "on_the_method": {"known_error": "We have no test with 4f electrons held in the core, and in our tests on 54 other crystals with direct gaps over 1.2 eV, it missed the refractive index measured below the gap by 3% on average."}}, "run_times": {"this_property": ["Our DFT code, HSE06 single point with band energies (42 atoms, 18 k-points, bands at 7 k-points): 6.4 min on 16 vCPUs (AMD EPYC).", "Our DFT code, r²SCAN+rVV10 single point with independent-particle optics, 2 runs (42 atoms, 40 k-points): 38 s (1 k-point for the optics, 72 empty bands) and 6.8 min (121 empty bands) on 16 vCPUs (AMD EPYC).", "Together these used 3.7 vCPU-hours."]}}